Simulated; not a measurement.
{"formula": "Pt5ZnP", "space_group": "P4/mmm", "property": "optical response and colour of a metal", "method": {"name": "r²SCAN", "program": "dft", "known_error": "In our tests on 21 metals, its reflectance near 633 nm missed the measured one by 4 percentage points in the median, but by 19 to 28 in copper, TiN and AuAl₂, and in an earlier test by 38 in VN."}, "notes": ["The spectrum is that of independent particles, without local fields or spin–orbit coupling. The free electrons' damping isn't calculated, but taken as 0.1 eV. The transitions between bands are smeared by 0.1 eV, and their lifetimes, which would smooth peaks and dips, are left out.", "A reflectance is a flat surface's at normal incidence, and the colour is that of its mirror reflection in daylight. They and ε are means over polarisations. The film is free-standing and has that mean ε, and the sunlight is AM1.5G. The sphere is far smaller than the wavelength, and a value for a range is a mean over photon energy.", "The lowest plasmon is taken as the first energy at which ε₁ rises through zero with an ε₂ under 2, or under 5 if that zero is sharp. The strongest peak of energy loss can lie far higher. Over 8 eV ε₁ often grazes zero, so the plasmon can be many eV wide, and another zero could have counted. Its energy hasn't been tested against measurement."], "structure": {"cell": {"a": 3.888, "c": 6.944}, "sites": [["Pt", "1a", 0, 0, 0], ["Pt", "4i", 0, 0.5, 0.2908], ["Zn", "1c", 0.5, 0.5, 0], ["P", "1b", 0, 0, 0.5]], "relaxed_in": "r²SCAN", "starting_structure": "a calculated one from the Materials Project"}, "values": {"unscreened_plasma_energy_of_free_electrons_eV": 4.37, "polarisation_of_plasmon_and_onset": "none, as they are those of the mean ε", "lowest_plasmon_eV": 17.98, "interband_onset_eV": null, "reflectance_percent": {"450 nm": 64, "550 nm": 63, "633 nm": 61, "650 nm": 61}, "permittivity_at_633_nm": {"ε1": 0.79, "ε2": 33}, "interband_ε2": {"0.5 eV": 33, "0.75 eV": 24, "1 eV": 28, "1.25 eV": 44, "1.5 eV": 42, "2 eV": 32, "3 eV": 14, "5 eV": 6.4}, "colour_CIELAB": {"L*": 83, "a*": -1, "b*": -1, "C*": 1}, "sunlight_absorbed_by_an_opaque_piece_percent": 38, "daylight_through_a_10_nm_film_percent": 13, "width_of_hyperbolic_range_eV": 0.0, "absorption_of_a_small_sphere_in_water_um2_per_um3": {"400 to 700 nm": 11, "700 to 1350 nm": 3.2}, "mean_interband_ε2_from_800_to_2500_nm": 34}, "ground_state": {"method": "r²SCAN", "program": "dft", "energy_above_hull_meV_per_atom": 0, "magnetic_order": "none"}, "notes_on_the_results": {"notes": ["The free electrons' plasma energy is 4.37 eV (4.3 across c and 4.4 along c). The mean ε₁ first rises through zero at 0.74 eV, but with an ε₂ of 28 that is too damped to count as a plasmon. The lowest zero that is sharp, or has little loss, is the plasmon at 17.98 eV.", "Up to 8 eV, the mean ε₂ of the transitions between bands has a local peak of 49 at 1.4 eV. It is already over 1 at 0.3 eV, the lowest energy that is looked at, so no onset is given. A clear window, in which it stays under 1 just above the plasmon, is looked for only where the plasmon lies under 5 eV.", "At 633 nm, by axis, ε is 3.6 + 33i across c and −4.9 + 33i along c. Depending on the polarisation, it reflects 60% across c and 64% along c, a contrast of 4 points.", "The absorption of a small sphere of it in water has no strong, clear peak between 0.5 and 5 eV, but rises to 68 μm² per μm³ by 5 eV. The sphere's plasmon needs ε₁ near −3.5 and a small ε₂.", "From 1.72 eV to 2.14 eV, ε₁ is negative for one polarisation and positive for another, and that is the widest of several such stretches. But to count as hyperbolic it has to be larger in size than ε₂ in both, and no such range is 0.05 eV wide. Within that stretch it comes nearest at 1.88 eV, where ε is 4.7 + 33i across c and −5.1 + 36i along c."]}, "run_times": {"this_property": ["r²SCAN single point with independent-particle optics (7 atoms, 576 k-points, 58 empty bands): 6.2 min on 4 vCPUs (AMD EPYC)."]}}